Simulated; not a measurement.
{"formula": "ZnGa3ON3", "space_group": "P1", "property": "band gap", "method": {"name": "HSE06, without phonons or spin–orbit coupling, but for the values that name the coupling", "program": "dft", "known_error": "In our tests on 150 semiconductors to which it gave 1 to 4 eV, HSE06 missed the measured gap by 0.3 eV on average, and was up to about 1 eV too narrow in ionic ones."}, "values": {"band_gap_eV": 2.61, "gap_type": "direct", "valence_top_at": "Γ", "conduction_bottom_at": "Γ", "least_direct_gap_eV": 2.61, "band_gap_with_spin_orbit_eV": 2.61}, "structure": {"cell": {"a": 6.395, "b": 6.395, "c": 10.393, "alpha": 90.03, "beta": 90.05, "gamma": 119.99}, "sites": [["Zn", "1a", 0, 0, 0], ["Zn", "1a", 0.1609, 0.8238, 0.2469], ["Zn", "1a", 0.4902, 0.496, 0.4992], ["Zn", "1a", 0.6615, 0.8387, 0.7503], ["Ga", "1a", 0.1494, 0.3239, 0.7559], ["Ga", "1a", 0.1569, 0.3376, 0.2557], ["Ga", "1a", 0.1579, 0.8303, 0.7543], ["Ga", "1a", 0.4832, 0.9973, 0.0055], ["Ga", "1a", 0.4829, 0.487, 0.0044], ["Ga", "1a", 0.5011, 0.0031, 0.5057], ["Ga", "1a", 0.6481, 0.828, 0.2561], ["Ga", "1a", 0.6577, 0.3231, 0.7541], ["Ga", "1a", 0.6584, 0.3285, 0.2543], ["Ga", "1a", 0.983, 0.4841, 0.5039], ["Ga", "1a", 0.985, 0.0023, 0.5061], ["Ga", "1a", 0.9913, 0.4963, 0.0042], ["O", "1a", 0.1554, 0.8286, 0.4501], ["O", "1a", 0.4846, 0.4846, 0.7016], ["O", "1a", 0.6442, 0.8216, 0.9498], ["O", "1a", 0.9831, 1.0011, 0.1995], ["N", "1a", 0.1498, 0.326, 0.4403], ["N", "1a", 0.1599, 0.338, 0.9402], ["N", "1a", 0.16, 0.8228, 0.9407], ["N", "1a", 0.4841, 0.9993, 0.69], ["N", "1a", 0.4898, 0.4957, 0.1915], ["N", "1a", 0.4992, 0.0016, 0.1899], ["N", "1a", 0.6564, 0.3294, 0.9406], ["N", "1a", 0.6594, 0.3262, 0.4404], ["N", "1a", 0.6602, 0.8367, 0.441], ["N", "1a", 0.9837, 0.4865, 0.19], ["N", "1a", 0.9896, 0.4962, 0.6905], ["N", "1a", 0.9998, 0.9996, 0.6908]], "relaxed_in": "r²SCAN", "starting_structure": "a calculated one from the Open Quantum Materials Database"}, "ground_state": {"method": "r²SCAN", "program": "dft", "energy_above_hull_meV_per_atom": 32, "band_gap_eV": 1.68, "magnetic_order": "none"}, "notes_on_the_results": {"notes": ["Spin–orbit coupling doesn't change the gap in r²SCAN on this structure, and so is taken not to change HSE06's."]}, "run_times": {"this_property": ["HSE06 single point with band energies (32 atoms, 32 k-points, bands at 4 k-points): 66 s on 16 vCPUs (AMD EPYC).", "r²SCAN+SOC single point with band energies (32 atoms, 32 k-points, with a search for the band edges over many further k-points): 2.9 min on 16 vCPUs (AMD EPYC).", "Together these used 64 vCPU-minutes.", "Of these, the runs added for a study of the band edges with spin–orbit coupling (methods run: r²SCAN+SOC) used 46 vCPU-minutes.", "A calculation may also rest on runs that weren't added for it."]}}